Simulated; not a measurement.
{"fragment": "SiBr2", "formula": "SiBr2", "face": "W(110)", "about": "Part of a network of reactions for the thermal atomic layer deposition of W on itself. The slab was cut from the crystal at rev-vdW-DF2's lattice (a = 3.172 Å), and is 6.7 Å thick, with its lowest 50% of atoms held. In rev-vdW-DF2's tests of this slab with Cl, CO and an adatom, a finer k-mesh than the energies' moved an energy of adsorption by up to 0.04 eV (2.1%), a wider cell (where the site was the same) by 0.010 eV (0.5%), and more held layers by 0.02 eV (0.8%), where the percentages are of those energies' mean size.", "method": "Plane-wave PAW DFT. rev-vdW-DF2 made the structures and vibrations, from starts that learned potentials proposed, and r²SCAN+rVV10, optB88-vdW and RPBE are single points on those structures. optB88-vdW is close kin to rev-vdW-DF2, so their agreement shows little, and RPBE has no dispersion, so it binds large fragments too weakly. A star marks what is adsorbed. Each fragment is alone in its cell on a clean face, where a film that grows is crowded and rough. Energies are electronic, with no zero-point energy unless they say so. The slab is W64, with its lowest 32 atoms held, in a cell of 1.14 nm² by 22.5 Å, with a dipole correction. Its k-mesh is 3×3 for structures and 3×3 for energies, which are extrapolated from a Gaussian smearing of 0.2 eV. Each energy had a search for lower electronic states. rev-vdW-DF2's also tested for a magnet, and the other methods have spin only where it found one. Free molecules and solids were relaxed in rev-vdW-DF2 too, in cells and meshes of their own, and each method has one cutoff for them and the slab. Atoms count as bonded within 1.22 times the sum of their covalent radii plus 0.1 Å, and hollows of different stacking aren't told apart. Wavenumbers are with the slab held still, so by the reduced mass the stretch of a bond to one of its atoms is too low, by up to about half where that atom is much the lighter.", "search": "The learned potential PET-MAD relaxed 112 starts, which were made by docking it at random sites. Another learned potential relaxed 144 more starts. DFT relaxed 4 of the proposed structures.", "known_errors": ["Against 9 binding energies of H, O and small molecules on Ru, Rh and Ir, derived from measurements, the mean absolute error was 0.33 eV (29% of the mean size) in rev-vdW-DF2, 0.49 (43%) in r²SCAN+rVV10, 0.33 (29%) in optB88-vdW and 0.29 (25%) in RPBE. In rev-vdW-DF2, all of them were too strong. RPBE's error is mostly that of NH₃ and two alkanes, which it binds too weakly or not at all. In rev-vdW-DF2, 7 differences between them of over 0.2 eV (0.61 on average) were 25% off, and 100% had the right sign. So rev-vdW-DF2 missed our pass mark (0.2 eV and 25%, with differences under 50% off and 85% right in sign). Trends between faces are barely tested. No measured case had a halogen, a precursor or a large ligand, or was on Mo or a compound.", "A random 75 early fragments were searched again, about three times as hard and from another seed. In rev-vdW-DF2 that found a state over 0.1 eV lower (3% of a mean formation energy) in 6 of them, by at most 0.8 eV. The larger ones among them had had about 50 to 65 starts on PET-MAD, where later ones have 112."], "first_starts_that_became_something_else_on_PET-MAD": {"2 Br* + Si*": 84, "SiBr* + Br*": 28}, "outcome": "No minimum was found in which it stays whole. In rev-vdW-DF2 the lowest of its starts relaxed to 2 Br* + Si*.", "run_times": ["a search for a fragment's poses with the learned potential PET-MAD (67 atoms): 253 s on 16 vCPUs (AMD EPYC).", "relaxations with a learned potential, and not DFT (67 atoms): 18 s on one shared H100.", "rev-vdW-DF2 relaxation of a slab, 5 runs (64 to 67 atoms): 78 to 574 s each on 16 vCPUs (AMD EPYC, Intel Xeon).", "rev-vdW-DF2 single point on a slab, with a search for lower electronic states, 2 runs (64 atoms): 35 to 337 s each on 16 vCPUs (AMD EPYC).", "r²SCAN+rVV10 single point on a slab, with a search for lower electronic states (64 atoms): 196 s on 16 vCPUs (Intel Xeon).", "optB88-vdW single point on a slab, with a search for lower electronic states (64 atoms): 75 s on 16 vCPUs (AMD EPYC).", "RPBE single point on a slab, with a search for lower electronic states (64 atoms): 36 s on 16 vCPUs (AMD EPYC)."]}